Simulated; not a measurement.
{"formula": "CaFe4Si6", "space_group": "I-42m", "property": "effective masses", "method": {"name": "r²SCAN without spin–orbit coupling or phonons, as the bare bands' conductivity masses, averaged over each edge's carriers at 300 K", "program": "The DFT code and BoltzTraP2 26.3.1", "known_error": "We have no test on magnets, whose masses depend strongly on the functional."}, "notes": ["A carrier's mass is the harmonic mean over directions.", "The distance to the next band is the least at one k-point, among the states within 0.1 eV of the edge.", "The masses are averaged over magnetic domains.", "The moments are held in their order, which a real crystal may have lost at 300 K. Another order, even of nearly the same energy, can halve or double a heavy mass.", "The remaining notes are on the crystal's structure and ground state.", "r²SCAN puts the magnetic metals Cr, Fe and Co too low in energy beside many of their compounds, so one that has been made can seem unstable, most of all where that element is among its competing phases.", "r²SCAN can choose the wrong magnetic order, or give one to a crystal that really has none."], "caution": "Some of these results are doubtful; see the notes after them.", "structure": {"cell": {"a": 6.032, "c": 8.43}, "sites": [["Ca", "2a", 0, 0, 0], ["Fe", "8i", 0.1591, 0.1591, 0.411], ["Si", "4c", 0, 0.5, 0], ["Si", "8i", 0.1849, 0.1849, 0.7035]], "relaxed_in": "r²SCAN", "starting_structure": "a calculated one from the Alexandria database"}, "values": {"electron_mass_mₑ": 2.1, "electron_masses_by_direction_mₑ": {"in the ab plane": 2.8, "along c": 1.3}, "electron_density_of_states_mass_mₑ": 4.4, "effective_density_of_conduction_states_at_300_K_per_cm3": 2.3e+20, "distance_to_the_next_conduction_band_of_its_spin_eV": 0.08, "hole_mass_mₑ": 2.1, "hole_masses_by_direction_mₑ": {"in the ab plane": 2.3, "along c": 1.8}, "hole_density_of_states_mass_mₑ": 3.9, "effective_density_of_valence_states_at_300_K_per_cm3": 2e+20, "distance_to_the_next_valence_band_of_its_spin_eV": 0.02}, "ground_state": {"method": "r²SCAN", "program": "dft", "energy_above_hull_meV_per_atom": 164, "magnetic_order": "antiferromagnetic"}, "notes_on_the_results": {"notes": ["The real crystal may be a metal, without these band edges.", "The magnetic cell is twice as large as the crystal's primitive cell. That folds the bands, so the next band can be the same one, brought from another wavevector.", "The remaining notes are on the crystal's structure and ground state.", "In its magnetic order, a distortion strains the crystal by up to 0.4% and shifts atoms by up to 0.06 Å, which is averaged out in the structure that is given.", "Calculated moments can open a gap as narrow as this crystal's in one that is really a metal, as r²SCAN's do in TaSe₂, though a real gap may also be wider."]}, "run_times": {"this_property": ["r²SCAN single point with band energies, 7 runs (22 atoms, 144 k-points, spin-polarised): from 12 s (bands at 2 k-points) to 3.3 min (bands at 320 k-points) on 16 vCPUs, summing to 11 min.", "BoltzTraP2, band interpolation and Boltzmann transport (22 atoms, 16 bands, 578 irreducible k-points): 21 s on 4 vCPUs (Intel Xeon).", "Together these used 2.9 vCPU-hours."]}}